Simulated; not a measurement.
{"formula": "Sc5Rh2Ga5", "space_group": "Immm", "property": "Bader charges", "method": {"name": "r²SCAN, with Bader's analysis of the density", "program": "our DFT code", "known_error": "In our tests on over 100 crystals, our DFT code's and VASP's mean charges of an element differed by 0.01 e in the median, and by about 0.3 e at most, in perchlorates, where our DFT code's match a calculation with all the electrons."}, "notes": ["Sites are numbered by element in the order of the structure's list, and are given only where an element's atoms differ by 0.05 e or more.", "A Bader charge is not an oxidation state: in a salt it's usually smaller, and in an alloy it also counts how the atoms share the space.", "Our own script averages the atoms' charges, and gives any maximum of the density on a bond between two like atoms of a non-metal or metalloid to those atoms.", "Electrons between the atoms, as in an electride, count as an atom's unless the density has a maximum there."], "values": {"mean_charges_e": {"Sc": 1.46, "Rh": -1.57, "Ga": -0.83}, "charges_of_unlike_sites_e": {"Ga1": -0.85, "Ga2": -0.88, "Ga3": -0.79}, "mean_basin_volumes_Å3": {"Sc": 12.2, "Rh": 23.6, "Ga": 21.5}}, "structure": {"cell": {"a": 4.384, "b": 8.76, "c": 11.235}, "sites": [["Sc", "2a", 0, 0, 0], ["Sc", "8l", 0, 0.3123, 0.1483], ["Rh", "4j", 0.5, 0, 0.1538], ["Ga", "2c", 0.5, 0.5, 0], ["Ga", "4h", 0, 0.2888, 0.5], ["Ga", "4i", 0, 0, 0.2612]], "relaxed_in": "r²SCAN", "starting_structure": "a calculated one from the Alexandria database"}, "ground_state": {"method": "r²SCAN", "program": "our DFT code", "energy_above_hull_meV_per_atom": 35, "magnetic_order": "none"}, "run_times": {"this_property": ["Our DFT code, r²SCAN single point with Bader charges (12 atoms, 432 k-points): 16 s on 16 vCPUs (AMD EPYC)."]}}